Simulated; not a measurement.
{"formula": "C8H8Cl2N2", "space_group": "P2_1/c", "property": "spin–orbit splittings at the band edges", "method": {"name": "r²SCAN with spin–orbit coupling", "program": "dft", "known_error": "In our tests on 11 semiconductors with no atom heavier than tellurium, r²SCAN's split-off energies were typically 5% under the measured ones (in Carrier and Wei, arXiv:cond-mat/0403409), while its gaps are usually too narrow, and its spin splittings have had only one test against measurement (Sakano et al., arXiv:1205.3005)."}, "notes": ["The bands, and so the gap, were made self-consistent with spin–orbit coupling, with no atom moved.", "The crystal has an inversion, which with time reversal keeps every level twofold, so no band's spins are split.", "Coordinates of k are in the reciprocal axes of the conventional cell.", "The remaining notes are on the crystal's structure and ground state.", "In a crystal of molecules, the gap in r²SCAN+rVV10 was typically 35 to 45% narrower than by G₀W₀ in our tests."], "structure": {"cell": {"a": 6.918, "b": 9.36, "c": 13.922, "beta": 103.92}, "sites": [["C", "4e", 0.1676, 0.1728, 0.1353], ["C", "4e", 0.2061, 0.1912, 0.5901], ["C", "4e", 0.241, 0.0296, 0.4804], ["C", "4e", 0.2461, 0.5457, 0.8951], ["C", "4e", 0.2717, 0.5376, 0.0732], ["C", "4e", 0.2855, 0.6906, 0.9065], ["C", "4e", 0.3134, 0.683, 0.0845], ["C", "4e", 0.3205, 0.7423, 0.4994], ["H", "4e", 0.0519, 0.1107, 0.0864], ["H", "4e", 0.1271, 0.1933, 0.2049], ["H", "4e", 0.1817, 0.2525, 0.4418], ["H", "4e", 0.218, 0.495, 0.8232], ["H", "4e", 0.2414, 0.0579, 0.7124], ["H", "4e", 0.2883, 0.755, 0.8423], ["H", "4e", 0.338, 0.7355, 0.1557], ["H", "4e", 0.3525, 0.6289, 0.504], ["N", "4e", 0.2018, 0.1713, 0.495], ["N", "4e", 0.2494, 0.0679, 0.6391], ["Cl", "4e", 0.1571, 0.0903, 0.8426], ["Cl", "4e", 0.3893, 0.0634, 0.1613]], "relaxed_in": "r²SCAN+rVV10", "starting_structure": "a measured one from the Crystallography Open Database"}, "values": {"r²SCAN_gap_without_the_coupling_eV": 3.5, "r²SCAN_gap_with_the_coupling_eV": 3.5, "valence_top_at": "near k = (0, 0.33, 0)", "conduction_bottom_at": "zone-boundary point k = (0.5, 0, 0)", "valence_spin_splitting_meV": 0, "valence_spin_splitting_coefficient_α_eV_Å": 0, "conduction_spin_splitting_meV": 0, "conduction_spin_splitting_coefficient_α_eV_Å": 0}, "ground_state": {"method": "r²SCAN+rVV10", "program": "dft", "energy_above_hull_meV_per_atom": 248, "magnetic_order": "none"}, "notes_on_the_results": {"notes": ["Without the coupling, neither edge is a threefold level that lies clear of the other bands, so no split-off energy is given.", "The remaining notes are on the crystal's structure and ground state.", "Its volume ends 6% smaller than in the measured structure from which it began. The calculation leaves out thermal and zero-point expansion."]}, "run_times": {"this_property": ["r²SCAN single point, 2 runs (80 atoms): 6 s (12 k-points) and 22 s (48 k-points) on 16 vCPUs.", "r²SCAN single point with band energies, 2 runs (80 atoms, 12 k-points): 19 s (bands at 40 k-points) and 48 s (bands at 56 k-points) on 16 vCPUs.", "r²SCAN+SOC single point with band energies (80 atoms, 12 k-points, with a search for the band edges over many further k-points): 23 s on 16 vCPUs (AMD EPYC).", "Together these used 31 vCPU-minutes."]}}